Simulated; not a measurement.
{"formula": "Cu6AlSn", "space_group": "P-6m2", "property": "relaxed structure and formation energy", "method": {"name": "r²SCAN", "program": "dft", "known_error": "On alloys and other crystals with few anions or none in our tests, it missed measured formation enthalpies by 0.05 eV per atom and volumes by 1.5% on average. Its competing phases and elements may have used any of our builds. Put on one zero, their energies agreed within 0.13 meV per atom in nine of ten, but about one magnetic run in fifty ended in another state."}, "notes": ["The values with spin–orbit coupling rest on a further run, with no atom moved. All the others leave it out.", "The hull is built from a list of measured and predicted phases of these elements, in the same method. Most of those were relaxed by a learned potential and then loosely by DFT, which in a few left the potential's cell as it was.", "In our tests the cohesive energies of 22 transition metals missed by 0.4 eV per atom on average, and a compound carries its elements' errors in proportion.", "The states at the Fermi level are averaged over about 0.1 eV.", "A label such as Cu1 counts that element's sites, in the structure's order.", "The formation energy is relative to fcc Cu, fcc Al and grey Sn.", "Our list of phases has no other structure of this formula, so none was compared.", "r²SCAN puts grey tin, the reference for Sn, about 0.1 eV per atom too far below white tin, the metal (against the real difference in Mehl et al., arXiv:2010.07168). So a metal's formation energy can be about 0.1 eV too high for each Sn atom, as our fit to measured intermetallics also finds, with a wide scatter. That changes its energy above the hull only where elemental Sn is a competing phase."], "values": {"formation_energy_eV_per_atom": -0.057, "energy_above_hull_meV_per_atom": 45, "cohesive_energy_eV_per_atom": 3.83, "band_gap_eV": 0.0, "states_at_fermi_level_per_eV_per_atom": 0.29, "unenhanced_sommerfeld_coefficient_mJ_per_K2_per_mol_of_atoms": 0.68, "density_g_per_cm3": 8.37, "volume_Å3_per_atom": 13.06, "magnetic_order": "none", "formation_energy_with_spin_orbit_eV_per_atom": -0.056, "band_gap_with_spin_orbit_eV": 0.0, "states_at_fermi_level_with_spin_orbit_per_eV_per_atom": 0.29, "dimensions_of_bonding": 3, "is_polar": false, "nearest_neighbours_Å": {"Cu–Cu": 2.52, "Cu–Al": 2.62, "Cu–Sn": 2.67}, "neighbours": {"Cu1": "8 Cu (2 at 2.52, 4 at 2.59 and 2 at 2.82 Å), 2 Al at 2.67 Å and 2 Sn at 2.67 Å [anticuboctahedron]", "Cu2": "8 Cu (4 at 2.59, 2 at 2.66 and 2 at 2.67 Å), 2 Al at 2.62 Å and 2 Sn at 2.67 Å [anticuboctahedron]", "Al": "12 Cu (6 at 2.62 and 6 at 2.67 Å) [anticuboctahedron]", "Sn": "12 Cu at 2.67 Å [anticuboctahedron]"}, "shortest_distances_of_other_pairs_Å": {"Al–Sn": 3.74}, "lowest_mixture_of_other_formulas": [{"formula": "Cu5Al", "space_group": "P-62m", "share_of_atoms": 0.75, "formation_energy_eV_per_atom": -0.137, "structure_is_from": "Alexandria"}, {"formula": "Cu", "share_of_atoms": 0.125}, {"formula": "Sn", "share_of_atoms": 0.125}], "energy_above_that_mixture_meV_per_atom": 45}, "structure": {"cell": {"a": 5.338, "c": 4.235}, "sites": [["Cu", "3j", 0.5096, 0.4904, 0], ["Cu", "3k", 0.833, 0.167, 0.5], ["Al", "1a", 0, 0, 0], ["Sn", "1d", "1/3", "2/3", 0.5]], "relaxed_in": "r²SCAN", "before_relaxation": {"source": "a calculated one from the Alexandria database", "space_group": "Amm2", "cell": {"a": 4.208, "b": 5.411, "c": 9.566}, "sites": [["Cu", "2a", 0, 0, 0], ["Cu", "2b", 0.5, 0, 0.3236], ["Cu", "4d", 0, 0.2345, 0.2318], ["Cu", "4e", 0.5, 0.2484, 0.5726], ["Al", "2a", 0, 0, 0.4874], ["Sn", "2b", 0.5, 0, 0.8235]]}}, "notes_on_the_results": {"notes": ["DFT reaches this structure both by itself and after a learned potential has taken the relaxation's first steps. No distortion of lower symmetry was looked for, except any that an order of spins or orbitals brings, so the crystal may be unstable against one.", "The crystal's relaxation began in space group Amm2 with 8 atoms in the primitive cell, and ended within 0.03 Å of the higher symmetry of space group P-6m2.", "No lower state came from starting with parallel spins."]}, "run_times": {"relaxation_and_ground_state": ["The learned potential PET-MAD, first guess at the structure, which DFT may not use (8 atoms): 12 s on 4 vCPUs (Intel Xeon).", "r²SCAN single point, 5 runs (8 atoms): from 10 s to 25 s (both of those: 300 k-points, spin-polarised, light settings) on 4 vCPUs, summing to 96 s.", "r²SCAN relaxation, 2 runs (8 atoms): 11 s (360 k-points, 8 steps) and 20 s (864 k-points, 5 steps) on 16 vCPUs (AMD EPYC).", "r²SCAN relaxation (8 atoms, 175 k-points, 5 steps): 13 s on 4 vCPUs (Intel Xeon).", "r²SCAN single point with band energies (8 atoms, 420 k-points, bands at 325 k-points): 14 s on 16 vCPUs (Intel Xeon).", "r²SCAN single point with density of states (8 atoms, 216 k-points, 1,728-point k-mesh for the density of states): 13 s on 16 vCPUs (AMD EPYC).", "r²SCAN+SOC single point with density of states (8 atoms, 216 k-points, 1,728-point k-mesh for the density of states): 31 s on 16 vCPUs (AMD EPYC).", "Together these used 32 vCPU-minutes."]}}